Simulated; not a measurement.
{"formula": "NiIr", "space_group": "P-6m2", "property": "electric field gradients and quadrupole couplings", "method": {"name": "r²SCAN", "program": "dft", "known_error": "These runs use the DFT code's usual PAW data, as the ground state did."}, "notes": ["The gradients are for atoms at rest. Vzz is the tensor's principal value of largest size. A coupling is the size of eQVzz/h, for the isotope's tabulated quadrupole moment Q (Stone, IAEA, INDC(NDS)-0833, 2021).", "Spin–orbit coupling is left out, which can move the gradients at and beside Ir. In our tests it moved some heavy elements' by next to nothing, and Bi's in Bi₂Se₃ by over half.", "The gradients are those of the magnetic state, whose order, uneven filling of the orbitals or slight distortion can give a site a gradient or an asymmetry that the structure's symmetry forbids. Where it makes a site's atoms differ, the largest is given. An NQR line leaves out the hyperfine field of that order, which would split it.", "The remaining notes are on the crystal's structure and ground state.", "r²SCAN can give a metal moments that are too large, or that the real one lacks, and can choose the wrong order."], "caution": "Some of these results are doubtful; see the notes after them.", "values": {"sites": {"Ni": {"Vzz_1e21_V_per_m2": null}, "Ir": {"Vzz_1e21_V_per_m2": 6.91, "asymmetry": 0.0, "Vzz_axis": "along c", "isotope": "191Ir", "quadrupole_coupling_size_MHz": 136, "highest_NQR_line_MHz": 68.1}}}, "structure": {"cell": {"a": 2.663, "c": 4.168}, "sites": [["Ni", "1a", 0, 0, 0], ["Ir", "1d", "1/3", "2/3", 0.5]], "relaxed_in": "r²SCAN", "starting_structure": "a calculated one from the Alexandria database"}, "ground_state": {"method": "r²SCAN", "program": "dft", "energy_above_hull_meV_per_atom": 72, "magnetic_order": "ferromagnetic"}, "notes_on_the_results": {"notes": ["In 10²¹ V/m², Vzz comes out as +0.06 (asymmetry 0.00) at Ni. That isn't given as a value, since it changes much with the k-points.", "By Löwdin's projections in the DFT code, Ir's d orbitals hold 7.97 electrons, and dxy + dx²−y² − (dxz + dyz)/2 − dz² is −0.20, with z along the axis of Vzz. These counts move charge from anions to cations, so they compare only between sites with like neighbours, and to about 0.03 electron. A positive imbalance makes Vzz more positive, but uneven p orbitals, which aren't counted, often outweigh it.", "The gradient at Ir is less sure than the known error says.", "The remaining notes are on the crystal's structure and ground state.", "The crystal lies 72 meV per atom above another structure of this formula, one from Alexandria in space group I4_1/amd."]}, "run_times": {"this_property": ["r²SCAN single point with electric field gradients (2 atoms, 47,628 k-points, spin-polarised): 2.8 min on 4 vCPUs (Intel Xeon).", "r²SCAN single point with electric field gradients on a coarser k-mesh as a check (2 atoms, 19,220 k-points, spin-polarised): 1.7 min on 4 vCPUs (Intel Xeon).", "r²SCAN single point (2 atoms, 10,000 k-points, spin-polarised): 43 s on 4 vCPUs (Intel Xeon).", "Together these used 21 vCPU-minutes."]}}